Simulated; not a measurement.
{"formula": "TiFeIrSn", "space_group": "F-43m", "property": "orbital make-up of the electronic states", "method": {"name": "r²SCAN, with Löwdin's projections of the states", "program": "our DFT code", "known_error": "In our tests on 61 crystals, our DFT code and VASP agreed within 0.05 eV on a centre and 1 point on a share nine times in ten, but another choice of orbitals often changes a share by 10 to 60% of itself, and typically moves a centre by 0.1 eV, or by 0.3 for an early metal's d and 0.7 for a metal's p."}, "notes": ["Our DFT code projects the states on free atoms' orbitals, made orthogonal by Löwdin's method, and our own script averages over energy, so counts and shares are approximate.", "A shell's centre is the mean energy of the middle 80% of its filled states, over all its element's atoms, and its marks are the means around their 10% and 90% points. Its count includes its share of the bonds, so a formally empty shell has one too.", "Energies are from the Fermi level, and states are counted down to −12 eV, or −17 for Ti 3d, Sn 5s and Sn 5p. A shell may have gaps between its marks, so its centre is a mean and needn't be a level. Weight in a distant band can pull a mark far out, and the centre too.", "Densities of states are of both spins, and are converged to about 5%, except beside narrow peaks and in dips. Those at the Fermi level are averaged over about 0.1 eV, so beside a steep edge they take in its tail.", "The rest of the states lies in shells that aren't named, such as most elements' outer s, or in no orbital, as between the atoms. Most metals' empty p shells aren't projected on, so their neighbours' counts and shares take in part of that weight.", "These states are calculated without spin–orbit coupling, which would split Ir 5d and Sn 5p.", "The remaining notes are on the crystal's structure and ground state.", "r²SCAN puts the magnetic metals Cr, Fe and Co too low in energy beside many of their compounds, so one that has been made can seem unstable, most of all where that element is among its competing phases.", "r²SCAN can give a metal moments that are too large, or that the real one lacks, and can choose the wrong order."], "caution": "The crystal's structure or ground state is in some doubt; see the notes after the results.", "values": {"filled_shells": {"Ti 3d": {"electrons_per_atom": 2.9, "centre_eV": -2.36, "lower_mark_eV": -5.3, "upper_mark_eV": -0.6}, "Fe 3d": {"electrons_per_atom": 6.9, "centre_eV": -1.92, "lower_mark_eV": -3.9, "upper_mark_eV": -0.4}, "Ir 5d": {"electrons_per_atom": 8.1, "centre_eV": -3.39, "lower_mark_eV": -5.2, "upper_mark_eV": -1.5}, "Sn 5s": {"electrons_per_atom": 1.3, "centre_eV": -9.1, "lower_mark_eV": -10.4, "upper_mark_eV": -4.3}, "Sn 5p": {"electrons_per_atom": 3.1, "centre_eV": -4.37, "lower_mark_eV": -6.5, "upper_mark_eV": -1.3}}, "states_at_the_fermi_level_per_eV_per_atom": 0.33, "mean_states_per_eV_per_atom_in_ranges_from_the_fermi_level": {"−1.5 to 0 eV": 0.85, "−0.3 to 0 eV": 0.71, "0 to 0.3 eV": 0.29, "0 to 1.5 eV": 0.54}, "shares_at_the_fermi_level_percent": {"Fe 3d": 43, "Ti 3d": 23, "Ir 5d": 17, "Sn 5p": 9, "Sn 5s": 1, "the rest": 7}, "states_at_the_fermi_level_per_eV_per_atom_of_its_element": {"Ti 3d": 0.3, "Fe 3d": 0.58, "Ir 5d": 0.22, "Sn 5s": 0.015, "Sn 5p": 0.12}}, "structure": {"cell": {"a": 6.244}, "sites": [["Ti", "4a", 0, 0, 0], ["Fe", "4c", 0.25, 0.25, 0.25], ["Ir", "4d", 0.75, 0.75, 0.75], ["Sn", "4b", 0.5, 0.5, 0.5]], "relaxed_in": "r²SCAN", "starting_structure": "a calculated one from the Open Quantum Materials Database"}, "ground_state": {"method": "r²SCAN", "program": "our DFT code", "energy_above_hull_meV_per_atom": 106, "magnetic_order": "antiferromagnetic"}, "notes_on_the_results": {"notes": ["Within 1.5 eV of the Fermi level the density of states, per eV and atom and averaged over about 0.1 eV, is highest (1.42) at the upper end of that range. Within 1.5 eV of the Fermi level it is lowest (0.24) at +0.70 eV.", "The remaining notes are on the crystal's structure and ground state.", "In its magnetic order, a distortion strains the crystal by up to 0.9%, which is averaged out in the structure that is given."]}, "run_times": {"this_property": ["Our DFT code, r²SCAN single point with density of states (8 atoms, 384 k-points, 2,475-point k-mesh for the density of states, spin-polarised): 43 s on 16 vCPUs (Intel Xeon)."]}}